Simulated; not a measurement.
{"formula": "In2TeSe", "space_group": "P-6m2", "property": "large polarons", "method": {"name": "r²SCAN+rVV10, by Fröhlich's model and Feynman's solution of it, from the band masses, the Born charges and the vibrations at Γ, with the response to a field in r²SCAN", "program": "dft", "known_error": "In our tests on six simple semiconductors and halides, the electrons' coupling lay within 20% of the value that follows from measurements in five (listed by Devreese, arXiv:cond-mat/0004497) and was half of it in CuCl (whose measured phonon we took from memory), and holes, edges of d or f bands and compounds of Pb, Bi or Po weren't tested."}, "notes": ["Spin–orbit coupling is left out. Where an edge is made of the levels of In or Te or Se, other than s levels, it can change that carrier's mass severalfold, and the other values change with the mass.", "Masses are in electron masses, at the polar phonons' energy from each band edge, and α is the Fröhlich coupling. The model leaves out short-range forces, which can trap a carrier whatever its α."], "caution": "Some of these results are doubtful; see the notes after them.", "values": {"electron_frohlich_coupling": 0.209, "electron_polaron_binding_meV": 4.6, "electron_polaron_mass_m_e": 0.099, "hole_frohlich_coupling": 0.418, "hole_polaron_binding_meV": 9.4, "hole_polaron_mass_m_e": 0.2, "mean_longitudinal_polar_phonon_meV": 22}, "structure": {"cell": {"a": 4.169, "c": 17.249}, "sites": [["In", "2g", 0, 0, 0.0803], ["In", "2h", "1/3", "2/3", 0.419], ["Te", "2i", "2/3", "1/3", 0.1647], ["Se", "2g", 0, 0, 0.3504]], "relaxed_in": "r²SCAN+rVV10", "starting_structure": "a calculated one, made by putting other elements into a structure from the Materials Project or the Crystallography Open Database and relaxing it with the learned potential PET-OMat"}, "ground_state": {"method": "r²SCAN+rVV10", "program": "dft", "energy_above_hull_meV_per_atom": 19, "magnetic_order": "none"}, "notes_on_the_results": {"notes": ["ε∞ is 8.44 and ε₀ is 10.8, and 1/ε∞ − 1/ε₀, as a mean over directions, is 0.0259. The longitudinal polar modes that screen most lie between 19 and 24 meV.", "Electrons, at Γ: the conductivity mass is 0.096, and α uses ⟨√m⟩² = 0.097. Summed over the polar modes, α is 0.21, and with a mean phonon of 22 meV the length √(ħ/2mω) is 42.3 Å. The polaron is bound by 4.6 meV, and its mass is 0.099.", "Holes, at Γ: the conductivity mass is 0.18, and α uses ⟨√m⟩² = 0.33. Summed over the polar modes, α is 0.42, and with a mean phonon of 22 meV the length √(ħ/2mω) is 22.9 Å. The polaron is bound by 9.4 meV, and its mass is 0.20. With the band's anisotropy, the coupling adds to the polaron's mass, to first order, as α = 0.69 would in a round band. By direction and band, the masses run from about 0.051 to 1.5 or more, so one mass stands for them only roughly.", "Each band within 0.12 eV of an edge is calculated out to 0.4 Å⁻¹ from it, and interpolated smoothly between the calculated directions. The conductivity mass is from the carriers' mean squared speed in those bands, by Boltzmann's weights. Their kT is set to two fifths of the phonons' energy, so that a parabolic band's current would be carried at that energy.", "For the coupling and the range of masses, a band is taken as a parabola in each direction, which understates α and the polaron's mass where it flattens further out. Where it doesn't reach the phonons' energy, the parabola is fitted where it comes nearest to that, and is rough. In the coupling, a split-off band counts by its Boltzmann factor at 300 K, or is left out if it's over 0.04 eV away and flat in some direction. A polaron's mass is the conductivity mass times the factor that Feynman's whole solution gives for the ellipsoid that best fits its band.", "The lowest vibration at Γ, at 18 cm⁻¹, is too near zero to tell whether the crystal would distort.", "With so narrow a calculated gap, ε∞ and a light band's mass can be far off, and the polarons' values with them.", "The remaining notes are on the crystal's structure and ground state.", "In r²SCAN+rVV10, a gap as narrow as this crystal's is often half the real one, or less."]}, "run_times": {"this_property": ["r²SCAN+rVV10 finite-difference Γ-point phonons with their ground state (8 atoms, 243 k-points): 61 s on 16 vCPUs (AMD EPYC).", "r²SCAN DFPT permittivity and Born charges with their ground state (8 atoms, 243 k-points, further k-points of its own for the field's response): 10 min on 4 vCPUs (AMD EPYC 7R43).", "r²SCAN+rVV10 single point with band energies (8 atoms, 128 k-points, bands at 42 k-points): 23 s on 4 vCPUs (AMD EPYC).", "Together these used 58 vCPU-minutes."]}}